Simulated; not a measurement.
{"formula": "AgNb2S4", "space_group": "P3m1", "property": "plasma frequency and Fermi velocity", "method": {"name": "r²SCAN+rVV10", "program": "The DFT code and BoltzTraP2 26.3.1", "known_error": "In our tests on 28 metals, its plasma frequencies missed the measured ones by 13% in the median and were mostly too high, most of all in the magnets Fe and FeSn, at 1.7 and 2.6 times the measured."}, "notes": ["BoltzTraP2 interpolated the bands from 483 irreducible k-points. The sums over the Fermi surface are at 300 K, without spin–orbit coupling. The plasma frequency is Drude's, unscreened. All electrons are taken to have one mean free path λ, which isn't calculated. Correlations that make electrons heavier are left out.", "These are the figures of the magnetic order that is given, and can change much with that order."], "caution": "The crystal's structure or ground state is in some doubt; see the notes after the results.", "structure": {"cell": {"a": 3.369, "c": 13.389}, "sites": [["Ag", "1a", 0, 0, 0], ["Nb", "1a", 0, 0, 0.254], ["Nb", "1b", "1/3", "2/3", 0.7047], ["S", "1a", 0, 0, 0.5922], ["S", "1a", 0, 0, 0.8207], ["S", "1b", "1/3", "2/3", 0.1366], ["S", "1b", "1/3", "2/3", 0.3668]], "relaxed_in": "r²SCAN+rVV10", "starting_structure": "a calculated one from the Materials Project"}, "values": {"plasma_frequency_eV": 2.38, "rms_fermi_velocity_1e5_m_per_s": 3.26, "resistivity_times_mean_free_path_1e-16_ohm_m2": 29.0, "lowest_plasma_frequency_eV": 0.43, "highest_plasma_frequency_eV": 2.9, "resistivity_times_mean_free_path_along_best_axis_1e-16_ohm_m2": 19.6, "resistivity_times_mean_free_path_along_worst_axis_1e-16_ohm_m2": 711}, "ground_state": {"method": "r²SCAN+rVV10", "program": "dft", "energy_above_hull_meV_per_atom": 12, "magnetic_order": "ferromagnetic", "kind_of_order_is_decided_in_this_method": false}, "notes_on_the_results": {"notes": ["The plasma frequency is 2.90 eV in the ab plane and 0.43 along c, with a root mean square of 2.38.", "The resistivity times λ is 19.6 × 10⁻¹⁶ Ω m² in the ab plane and 711 along c, with a harmonic mean of 29.0.", "The mean plasma frequency is 1.64 eV for the majority spin and 1.73 eV for the minority spin, which add in squares. In these sums the two spins have 0.17 and 0.21 states per eV and atom, with root-mean-square velocities of 3.33 and 3.20 × 10⁵ m/s. With one relaxation time, the current's spin polarisation is 5%, in favour of the minority spin.", "The remaining notes are on the crystal's structure and ground state.", "DFT often gives a metal weak moments that the real one lacks, so this one's may not be real."]}, "run_times": {"this_property": ["r²SCAN+rVV10 single point with band energies, 5 runs (7 atoms, 900 k-points, spin-polarised): from 15 s (bands at 88 k-points) to 22 s (bands at 483 k-points) on 16 vCPUs (AMD EPYC), summing to 96 s.", "BoltzTraP2, band interpolation and Boltzmann transport, 3 runs (7 atoms, 4 bands): from 4 s (88 irreducible k-points) to 4 s (483 irreducible k-points) on 4 vCPUs (AMD EPYC), summing to 12 s.", "Together these used 26 vCPU-minutes."]}}